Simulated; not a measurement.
{"formula": "CeMg2TiN4", "space_group": "Pmn2_1", "property": "relaxed structure and formation energy", "method": {"name": "r²SCAN", "program": "dft", "known_error": "On compounds other than oxides and halides in our tests, it missed measured formation enthalpies by 0.06 eV per atom and volumes by 1.6% on average. Its competing phases and elements may have used any of our builds. Put on one zero, their energies agreed within 0.13 meV per atom in nine of ten, but about one magnetic run in fifty ended in another state."}, "notes": ["A learned potential took the relaxation's first steps, and DFT finished it. No distortion of lower symmetry was looked for, except any that an order of spins or orbitals brings, so the crystal may be unstable against one.", "The hull is built from a list of measured and predicted phases of these elements, in the same method. Most of those were relaxed by a learned potential and then loosely by DFT, which in a few left the potential's cell as it was.", "In our tests the cohesive energies of 22 transition metals missed by 0.4 eV per atom on average, and a compound carries its elements' errors in proportion.", "A label such as N1 counts that element's sites, in the structure's order.", "The formation energy is relative to fcc Ce, hcp Mg, ω-Ti (lower in r²SCAN than its usual form) and N₂ molecules.", "Our list of phases has no other structure of this formula, so none was compared.", "The gap in r²SCAN is typically 20 to 30% too narrow, by our tests."], "values": {"formation_energy_eV_per_atom": -1.378, "energy_above_hull_meV_per_atom": 65, "cohesive_energy_eV_per_atom": 5.28, "band_gap_eV": 1.6, "gap_is_direct": true, "least_direct_gap_eV": 1.6, "density_g_per_cm3": 4.49, "volume_Å3_per_atom": 13.52, "magnetic_order": "none", "dimensions_of_bonding": 3, "is_polar": true, "nearest_neighbours_Å": {"Ti–N": 1.93, "Mg–N": 2.08, "Ce–N": 2.22}, "neighbours": {"Ce": "5 N at 2.22 to 2.33 Å, 2 Ti at 3.16 and 3.35 Å and 4 Mg (2 at 3.16 and 2 at 3.18 Å) [CeN₅ trigonal bipyramid]", "Mg": "5 N at 2.08 to 2.39 Å [MgN₅ trigonal bipyramid]", "Ti": "5 N (4 at 1.93 to 2.03 and 1 at 2.64 Å), 4 Mg (2 at 2.97 and 2 at 3.16 Å) and 2 Ce at 3.16 and 3.35 Å", "N1": "1 Ti at 2.03 Å, 2 Ce at 2.30 and 2.33 Å and 2 Mg at 2.32 Å", "N2": "2 Ti at 1.96 and 2.64 Å, 2 Mg at 2.08 Å and 1 Ce at 2.22 Å", "N3": "1 Ti at 1.93 Å, 3 Mg (1 at 2.09, 1 at 2.21 and 1 at 2.39 Å) and 1 Ce at 2.29 Å"}, "shortest_distances_of_other_pairs_Å": {"Mg–Mg": 3.1}, "lowest_mixture_of_other_formulas": [{"formula": "CeMgN2", "space_group": "Pnma", "share_of_atoms": 0.5, "formation_energy_eV_per_atom": -1.321, "structure_is_by_analogy": true}, {"formula": "MgTiN2", "space_group": "R-3m", "share_of_atoms": 0.5, "formation_energy_eV_per_atom": -1.564, "structure_is_from": "the Materials Project"}], "energy_above_that_mixture_meV_per_atom": 65}, "structure": {"cell": {"a": 7.492, "b": 6.283, "c": 4.596}, "sites": [["Ce", "2a", 0, 0.1767, 0], ["Mg", "4b", 0.241, 0.6647, 0.0024], ["Ti", "2a", 0, 0.8103, 0.5302], ["N", "2a", 0, 0.1317, 0.4968], ["N", "2a", 0, 0.825, 0.9558], ["N", "4b", 0.2251, 0.6658, 0.4832]], "relaxed_in": "r²SCAN", "before_relaxation": {"source": "a calculated one from the Alexandria database", "space_group": "Pmn2_1", "cell": {"a": 7.537, "b": 6.351, "c": 4.597}, "sites": [["Ce", "2a", 0, 0.176, 0], ["Mg", "4b", 0.2404, 0.6642, 0.0018], ["Ti", "2a", 0, 0.8104, 0.5296], ["N", "2a", 0, 0.1307, 0.4977], ["N", "2a", 0, 0.8269, 0.9587], ["N", "4b", 0.2256, 0.6661, 0.4857]]}}, "notes_on_the_results": {"notes": ["Through its 5 N, Ce shares edges with 4 Mg and 2 Ti, and corners with 2 Ce (Ce–N–Ce 166°), 4 Mg and 2 Ti. Through its 5 N, Mg shares edges with 2 Ce, 2 Mg and 2 Ti, and corners with 2 Ce, 4 Mg (Mg–N–Mg 113 to 174°) and 2 Ti. Through its 5 N, Ti shares edges with 2 Ce and 4 Mg, and corners with 2 Ce, 4 Mg and 2 Ti (Ti–N–Ti 175°).", "No moments survive from a start with parallel spins.", "The band gap is direct, at the zone-boundary point k = (0, 0.5, 0). Here k is in the reciprocal axes of the conventional cell."]}, "run_times": {"relaxation_and_ground_state": ["The learned potential PET-MAD, first guess at the structure, which DFT may not use (16 atoms): 11 s on 4 vCPUs (AMD EPYC).", "r²SCAN single point, 2 runs (16 atoms): 39 s (200 k-points) and 48 s (54 k-points, spin-polarised) on 4 vCPUs (Intel Xeon).", "r²SCAN relaxation (16 atoms, 54 k-points, 7 steps): 35 s on 4 vCPUs (Intel Xeon).", "r²SCAN single point with band energies (16 atoms, 54 k-points, bands at 73 k-points): 15 s on 16 vCPUs (Intel Xeon).", "r²SCAN single point with band energies (16 atoms, 54 k-points, bands at 13 k-points): 28 s on 4 vCPUs (Intel Xeon).", "Together these used 15 vCPU-minutes."]}}